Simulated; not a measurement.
{"formula": "Tl3Ce2YS6", "space_group": "C2/m", "property": "magnetic ground state among collinear orders", "method": {"name": "r²SCAN+rVV10", "program": "dft", "known_error": "On compounds of Ce, Yb and the actinides in our tests, it told rightly whether a magnet has a net moment or is an antiferromagnet in 29 of 41, and gave moments to 30 of 43 that have no magnetic order. Its competing phases and elements may have used any of our builds. Put on one zero, their energies agreed within 0.13 meV per atom in nine of ten, but about one magnetic run in fifty ended in another state."}, "notes": ["The moments are spins alone, and a site's is that within a sphere whose radius is about 0.4 of its atom's shortest bond.", "The values with spin–orbit coupling rest on a further run, with no atom moved and the spins started along c. All the others leave it out. A small change in Ce's spin doesn't show that the coupling matters little.", "r²SCAN leaves the 4f electron of trivalent Ce at the Fermi level, which can make an insulator a metal. A partly filled 4f shell has several states in r²SCAN, and a calculation can end in one that is up to 0.1 eV per atom above the lowest.", "Beside the open 4f shell of trivalent Ce, Eu or Yb, the gap in r²SCAN+rVV10 usually opens at the 4f levels, and was 4 to 8 times too narrow in our tests on five oxides.", "The moment on Ce is the spin alone, without the orbital moment, which opposes the spin and is usually larger."], "caution": "Some of these results are doubtful; see the notes after them.", "values": {"magnetic_order": "ferromagnetic", "kind_of_order_is_decided_in_this_method": false, "net_moment_μB_per_formula_unit": 2.0, "magnetisation_T": 0.071, "site_moments_μB": {"Ce": 0.99}, "with_spin_orbit": {"sizes_of_spin_moments_μB": {"Ce": 0.98}, "net_spin_moment_μB_per_formula_unit": 1.98}, "without_it_on_the_same_k_points": {"sizes_of_spin_moments_μB": {"Ce": 0.99}, "net_spin_moment_μB_per_formula_unit": 2.0}, "list_of_orders": [{"order": "spins opposed in 1/3 of the Ce–Ce pairs at 4.13 Å and none at 7.78 Å", "energy_meV_per_magnetic_atom": -127}, {"order": "spins opposed in 2/3 of the Ce–Ce pairs at 4.13 Å and none at 7.78 Å", "energy_meV_per_magnetic_atom": -127}, {"order": "spins opposed in none of the Ce–Ce pairs at 4.13 Å and all at 7.78 Å", "energy_meV_per_magnetic_atom": -0.2}, {"order": "spins opposed in 1/3 of the Ce–Ce pairs at 4.13 Å and all at 7.78 Å", "energy_meV_per_magnetic_atom": -0.1}, {"order": "parallel spins", "energy_meV_per_magnetic_atom": 0}, {"order": "spins opposed in all of the Ce–Ce pairs at 4.13 Å and none at 7.78 Å", "energy_meV_per_magnetic_atom": 0.0}]}, "structure": {"cell": {"a": 7.155, "b": 12.384, "c": 7.778, "beta": 107.83}, "sites": [["Tl", "2a", 0, 0, 0], ["Tl", "4g", 0, 0.3323, 0], ["Ce", "4h", 0, 0.1666, 0.5], ["Y", "2d", 0, 0.5, 0.5], ["S", "4i", 0.2455, 0, 0.7063], ["S", "8j", 0.2294, 0.3384, 0.7033]], "relaxed_in": "r²SCAN+rVV10", "starting_structure": "a calculated one from the Alexandria database"}, "ground_state": {"method": "r²SCAN+rVV10", "program": "dft", "energy_above_hull_meV_per_atom": 3}, "notes_on_the_results": {"notes": ["By their coarse meshes of k-points, the list's energies can be several meV off.", "The magnetic order is undecided, since the lowest states are too close to rank with confidence. One of them has opposed spins and no net moment, and the values are for another.", "This is the lowest state found from 13 collinear starts. The list's distances and energies, per Ce, are from rougher runs with fewer k-points, on the structure relaxed from parallel spins. With the two compared states relaxed and with the full k-points, the best other state lies 1.0 meV per Ce higher. The list leaves out further states, from +0.4 up.", "The rougher runs and the final ones disagree by far more than their k-points explain, so they probably reached different fillings of the orbitals. So the differences from parallel spins in the list aren't couplings of the spins, and the order is in doubt."]}}